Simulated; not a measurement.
{"formula": "K4HgSb2", "space_group": "R-3m", "property": "spin–orbit splittings at the band edges", "method": {"name": "r²SCAN with spin–orbit coupling", "program": "dft", "known_error": "In our tests on 11 semiconductors with no atom heavier than tellurium, r²SCAN's split-off energies were typically 5% under the measured ones (in Carrier and Wei, arXiv:cond-mat/0403409), while its gaps are usually too narrow, and its spin splittings have had only one test against measurement (Sakano et al., arXiv:1205.3005)."}, "notes": ["The bands, and so the gap, were made self-consistent with spin–orbit coupling, with no atom moved.", "The crystal has an inversion, which with time reversal keeps every level twofold, so no band's spins are split.", "The remaining notes are on the crystal's structure and ground state.", "The gap in r²SCAN+rVV10 is typically 20 to 30% too narrow, by our tests.", "With spin–orbit coupling a gap in r²SCAN+rVV10 is usually too narrow, so it needn't be nearer the real one than the gap without."], "structure": {"cell": {"a": 5.957, "c": 29.637}, "sites": [["K", "6c", 0, 0, 0.2075], ["K", "6c", 0, 0, 0.3845], ["Hg", "3a", 0, 0, 0], ["Sb", "6c", 0, 0, 0.0895]], "relaxed_in": "r²SCAN+rVV10", "starting_structure": "a calculated one from the Open Quantum Materials Database"}, "values": {"r²SCAN_gap_without_the_coupling_eV": 1.29, "r²SCAN_gap_with_the_coupling_eV": 1.16, "valence_top_at": "Γ", "conduction_bottom_at": "Γ", "valence_spin_splitting_meV": 0, "valence_spin_splitting_coefficient_α_eV_Å": 0, "conduction_spin_splitting_meV": 0, "conduction_spin_splitting_coefficient_α_eV_Å": 0}, "ground_state": {"method": "r²SCAN+rVV10", "program": "dft", "energy_above_hull_meV_per_atom": 0, "magnetic_order": "none"}, "notes_on_the_results": {"notes": ["Without the coupling, neither edge is a threefold level that lies clear of the other bands, so no split-off energy is given."]}, "run_times": {"this_property": ["r²SCAN single point, 2 runs (7 atoms): 7 s (32 k-points) and 13 s (196 k-points) on 4 vCPUs (Intel Xeon).", "r²SCAN single point with band energies, 2 runs (7 atoms, 32 k-points): 8 s (bands at 19 k-points) and 13 s (bands at 40 k-points) on 4 vCPUs.", "r²SCAN+SOC single point with band energies (7 atoms, 32 k-points, with a search for the band edges over many further k-points): 8 s on 16 vCPUs (AMD EPYC).", "Together these used 4.9 vCPU-minutes."]}}